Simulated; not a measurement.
{"formula": "EuZnB5O10", "space_group": "P2_1/c", "property": "refractive index and optical absorption", "method": {"name": "r²SCAN by independent particles, moved to HSE06's gap, without excitons, local fields, phonons or spin–orbit coupling", "program": "dft", "known_error": "We have no test on magnets, and in our tests on 54 other crystals with direct gaps over 1.2 eV, it missed the refractive index measured below the gap by 3% on average."}, "notes": ["Spin–orbit coupling, which is left out, splits a partly filled f shell, and may change the gap and this spectrum markedly.", "The onsets share the error of HSE06's gap. We have no test on trivalent europium, whose empty 4f level may set the gap, and in our tests on three chalcogenides of divalent europium, whose gaps start from 4f levels, HSE06 was 1 to 1.5 eV narrower than the measured gap.", "Coordinates of k are in the reciprocal axes of the conventional cell.", "The remaining notes are on the crystal's structure and ground state.", "r²SCAN puts Eu's filled 4f levels too high, which narrows the gap of a compound of divalent Eu or closes it, and its volume can be 5% too small. It also binds trivalent Eu too weakly, by about 0.6 eV for each Eu atom beyond its usual error, in our test against measurement.", "Beside the open 4f shell of trivalent Ce, Eu or Yb, the gap in r²SCAN usually opens at the 4f levels, and was 4 to 8 times too narrow in our tests on five oxides.", "r²SCAN can choose the wrong magnetic order, or give one to a crystal that really has none."], "caution": "Some of these results are doubtful; see the notes after them.", "structure": {"cell": {"a": 8.659, "b": 7.607, "c": 12.462, "beta": 131.17}, "sites": [["Eu", "4e", 0.0489, 0.1835, 0.2384], ["Zn", "4e", 0.4832, 0.5883, 0.8749], ["B", "4e", 0.0905, 0.6738, 0.6063], ["B", "4e", 0.1519, 0.6002, 0.9976], ["B", "4e", 0.2751, 0.0304, 0.0542], ["B", "4e", 0.3452, 0.5766, 0.2604], ["B", "4e", 0.4805, 0.1875, 0.9139], ["O", "4e", 0.0248, 0.7273, 0.9824], ["O", "4e", 0.0887, 0.1043, 0.9174], ["O", "4e", 0.1157, 0.5506, 0.8794], ["O", "4e", 0.1988, 0.7092, 0.2314], ["O", "4e", 0.2365, 0.5302, 0.6483], ["O", "4e", 0.3124, 0.5348, 0.1293], ["O", "4e", 0.3175, 0.088, 0.8062], ["O", "4e", 0.3237, 0.6271, 0.5079], ["O", "4e", 0.4273, 0.1517, 0.4315], ["O", "4e", 0.4494, 0.1497, 0.1326]], "relaxed_in": "r²SCAN", "starting_structure": "a measured one from the Crystallography Open Database"}, "values": {"refractive_index_at_long_wavelengths": 1.76, "electronic_permittivity": 3.1, "refractive_index_at_589_nm": 1.8, "refractive_index_at_589_nm_by_polarisation": {"along a": 1.79, "perpendicular to the ab plane": 1.81, "along b": 1.82}, "birefringence_at_long_wavelengths": 0.027, "birefringence_at_589_nm": 0.029, "abbe_number": 17, "onset_of_direct_absorption_at_1_per_μm_eV": 3.16, "onset_above_band_gap_eV": 0.03, "onset_of_direct_absorption_at_10_per_μm_eV": 3.25, "direct_absorption_at_589_nm_per_μm": 0, "efficiency_of_an_ideal_solar_cell_0.5_μm_thick_by_direct_absorption_percent": 3.0}, "ground_state": {"method": "r²SCAN", "program": "dft", "energy_above_hull_meV_per_atom": 0, "magnetic_order": "ferromagnetic", "kind_of_order_is_decided_in_this_method": false}, "notes_on_the_results": {"notes": ["Every transition is moved up by 2.60 eV, which makes the least direct gap 3.16 eV, as in HSE06. The band gap in HSE06 is 3.14 eV, and without phonons nothing is absorbed between the two.", "The transition across r²SCAN's least direct gap, at the zone-boundary point k = (0.5, 0, 0), is weak: its Kane energy 2|p|²/m is 0.01 eV, as a mean over polarisations. That is summed over the 2 transitions within about 0.03 eV of the lowest. No transition at that point up to 3.0 eV higher has a mean Kane energy of 1 eV. But absorption is strong just above that gap, so the transition across the least direct gap doesn't describe the edge.", "The polarisations' onsets lie close together: their spread, from where one reaches 1 per μm to where all do, is 0.02 eV.", "Up to 10 eV, the mean ε₂, smoothed by 0.1 eV, has a peak of 1.8 at 3.4 eV.", "Sunlight (AM1.5G) offers 1.2 mA/cm² above the band gap of 3.14 eV, of which a film 500 nm thick on a mirror, with no reflection at its front, absorbs 1.1. With only the radiative loss of a perfect absorber with that gap, a film's efficiency would be 3.0%. That is as uncertain as the absorption near the edge.", "The shift exceeds the gap that it corrects, so the strength of the absorption near the edge is uncertain. Where that absorption is strong, the index is uncertain too, even at long wavelengths. In a magnet one shift for all transitions is crude, and those within an ion's own shell, which colour many such crystals, are missing. r²SCAN misplaces the f levels of Eu, so the transitions from or to them are unreliable.", "The remaining notes are on the crystal's structure and ground state.", "Its Eu has a moment of about 6 μB, which marks it as trivalent, or nearly so. The real trivalent ion has no moment in its ground state, since its orbital moment, which is left out here, cancels its spin. r²SCAN also puts its one empty majority-spin 4f level at or just above the Fermi level, which closes any real gap or makes it far too narrow.", "The magnetic order is undecided, since the lowest states are too close to rank with confidence."]}, "run_times": {"this_property": ["HSE06 single point with band energies (68 atoms, 12 k-points, bands at 7 k-points, spin-polarised): 2.7 min on 32 vCPUs (AMD EPYC).", "r²SCAN single point with independent-particle optics (68 atoms, 72 k-points, 36-point k-mesh for the optics, 424 bands, k·p interpolation between the k-points, spin-polarised): 2.6 min on 16 vCPUs (AMD EPYC).", "r²SCAN single point with independent-particle optics (68 atoms, 72 k-points, 1 k-point for the optics, 128 empty bands, spin-polarised): 2.8 min on 16 vCPUs (AMD EPYC).", "Together these used 2.9 vCPU-hours."]}}